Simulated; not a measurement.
{"material": "Pd on GaN(000-1)", "family": "contacts to nitride semiconductors", "design": {"semiconductor": "GaN", "face": "(000-1)", "contact": "Pd"}, "name": "Pd on GaN(000-1)", "semiconductor": "GaN", "semiconductor_face": "(000-1)", "contact": "Pd", "contact_structure": "fcc", "contact_space_group": "Fm-3m", "spin": "none, so any magnetic order is left out", "terminating_element": null, "segregated_element": null, "method": "Periodic cells of alternating semiconductor and contact, each with two interfaces and its own orientation of the contact, which takes the strain. The learned potential PET-MAD chose each cell's endings and arrangement. Our DFT code then relaxed all but the semiconductor's middle in r²SCAN (PAW, 480 eV). A barrier joins r²SCAN's Fermi level to the bulk's HSE06 band edges through the electrostatic potential in that middle, with spin–orbit coupling in the valence edge. It is the named face's, and the interface energy is the mean of that face's and the opposite one's. The interface energy is against the bulk semiconductor and the strained contact, whose strain energy is the learned potential's, at the chemical potentials given, and against the pure element for any added atoms. A relaxation has settled once its forces are under 0.12 eV/Å and the next step promises under 0.03 eV, or once they are under 0.35 eV/Å and two steps have gained under 0.03 eV.", "check_against_measurements": {"summary": "This method failed its comparison with measurements on such contacts. Against published electron barriers of 13 contacts on GaN and AlN, it was 1.16 eV off (root mean square), though studies of n-type and p-type layers differ by more than that among themselves. Within one study, the difference between two contacts was 1.00 eV off, which is worse than the 0.42 eV of predicting none. AlGaN₂, BN, most compounds and interface energies are unchecked. That comparison came before the search was made to favour stoichiometric faces, and a rerun of most of its cases was still worse than predicting none. The calculated gaps of GaN and AlN are 3.15 and 5.61 eV, against a measured 3.43 (Liu et al., MRS Proceedings) and 6.02 (Physical Review B 82, 075208, 2010). So these values are this method's, and aren't known to be a real contact's.", "properties": {}}, "notes": ["on this polar face the barrier is rough, as the potential's slope in the semiconductor's middle is followed in a straight line to the face", "every interface is clean and at 0 K; the search lets the outer 3 to 4 Å of each crystal mix, which for a reactive metal can take up most or all of the contact, as that may be only 11 Å thick", "the search is short and can miss the lowest arrangement, and the barriers have no image lowering or band bending", "the k-mesh is shifted to leave out the zone's centre, so states at a band's very edge aren't sampled; a negative barrier means that the Fermi level lies in the band, and its size is rough", "VASP supplied the band edges' small steps from the k-mesh to the true extrema, and the spin–orbit shift", "the search could add or remove outer atoms, so the element that meets the contact needn't be the one that usually ends this face"], "caution": "Some of these results are doubtful; see the notes after them.", "electron_barrier_eV": 1.45, "hole_barrier_eV": 1.7, "hse06_band_gap_eV": 3.15, "interface_energy_J_per_m2": -0.14, "values_are": "means over the cells", "cells_without_a_result": 0, "barrier_standard_error_eV": 0.19, "barrier_standard_error_is": "from the 0.27 eV by which such a contact's cells usually scatter", "chemical_potentials_against_the_elements_eV": {"Ga": -0.65, "N": -0.65, "Pd": 0.0}, "cells": [{"contact_face": "(111)", "contact_strains_percent": [-0.1, -0.1], "area_angstrom2": 26.4, "formula": "Ga31N27Pd23", "electron_barrier_eV": 1.53, "hole_barrier_eV": 1.62, "interface_energy_J_per_m2": -0.29, "rough_electron_barrier_at_the_opposite_face_eV": 1.45, "k_mesh": [6, 6, 1], "largest_force_eV_per_angstrom": 0.08, "relaxation_settled": true, "thickest_mixed_layer_angstrom": 2.3, "contact_atoms": 23, "contact_atoms_over_3.6_angstrom_from_the_semiconductors": 10, "structure_from_the_learned_potential": {"lattice_angstrom": [[4.783, 2.761, 0.0], [-4.783, 2.761, 0.0], [-0.649, 1.27, 39.161]], "species": ["Pd", "Pd", "Pd", "Pd", "Ga", "Pd", "Pd", "Pd", "Ga", "Ga", "Ga", "N", "N", "N", "Ga", "Ga", "Ga", "N", "N", "N", "Ga", "Ga", "Ga", "N", "N", "N", "Ga", "Ga", "Ga", "N", "N", "N", "Ga", "Ga", "Ga", "N", "N", "N", "Ga", "Ga", "Ga", "N", "N", "N", "Ga", "Ga", "Ga", "N", "N", "N", "Ga", "Ga", "Ga", "N", "N", "N", "Ga", "Ga", "Ga", "N", "N", "N", "Ga", "Ga", "Pd", "Pd", "Pd", "Pd", "Ga", "Pd", "Pd", "Pd", "Pd", "Pd", "Pd", "Pd", "Pd", "Pd", "Pd", "Pd", "Pd"], "cartesian_positions_angstrom": [[-2.422, 2.308, -15.428], [0.007, 0.967, -15.43], [-0.002, 3.699, -15.425], [2.414, 2.295, -15.43], [-1.59, 0.933, -13.411], [0.644, 5.159, -13.083], [0.95, 2.407, -13.084], [-1.586, 3.516, -13.08], [1.577, 2.747, -10.719], [-1.592, 2.781, -10.719], [0.02, 5.507, -10.718], [3.189, 3.678, -10.111], [1.595, 0.916, -10.031], [0.002, 3.678, -10.029], [-1.594, 0.917, -8.119], [0.0, 3.678, -8.079], [1.595, 0.917, -8.079], [1.601, 2.761, -7.463], [-0.007, 0.0, -7.464], [-1.595, 2.75, -7.463], [-1.594, 2.757, -5.506], [-0.002, 0.001, -5.506], [1.598, 2.762, -5.506], [-3.188, 3.68, -4.875], [3.188, 3.68, -4.869], [0.0, 3.68, -4.875], [-3.188, 3.682, -2.917], [3.188, 3.682, -2.917], [0.0, 3.682, -2.917], [-1.594, 2.761, -2.277], [0.0, 0.0, -2.277], [1.594, 2.761, -2.277], [-1.594, 2.761, -0.32], [0.0, 0.0, -0.32], [1.594, 2.761, -0.32], [-3.188, 3.682, 0.32], [3.188, 3.682, 0.32], [0.0, 3.682, 0.32], [-3.188, 3.682, 2.277], [3.188, 3.682, 2.277], [0.0, 3.682, 2.277], [-1.594, 2.761, 2.917], [0.0, 0.0, 2.917], [1.594, 2.761, 2.917], [-1.594, 2.762, 4.868], [-0.001, 0.004, 4.866], [1.597, 2.765, 4.868], [-3.19, 3.683, 5.506], [3.19, 3.684, 5.514], [0.0, 3.685, 5.505], [0.0, 3.689, 7.453], [-3.192, 3.683, 7.453], [3.19, 3.684, 7.469], [-1.594, 2.775, 8.091], [1.586, 2.759, 8.092], [-4.777, 2.76, 8.111], [1.617, 2.772, 10.039], [-1.587, 2.746, 10.039], [-0.015, 0.014, 10.071], [-1.594, 0.924, 10.624], [1.599, 0.93, 10.698], [0.002, 3.68, 10.7], [0.144, 3.59, 12.612], [-3.058, 3.59, 12.611], [-1.966, 1.223, 12.731], [0.956, 2.229, 14.515], [-1.461, 3.561, 14.527], [0.88, 4.994, 14.568], [3.376, 3.555, 15.022], [-3.042, 3.589, 16.892], [1.726, 3.588, 16.916], [-0.638, 2.219, 16.92], [-0.645, 4.944, 16.934], [-2.247, 2.209, 19.192], [0.148, 0.825, 19.187], [0.146, 3.588, 19.219], [2.536, 2.204, 19.186], [0.943, 4.97, 21.465], [3.336, 3.587, 21.452], [-1.451, 3.59, 21.464], [0.945, 2.204, 21.443]]}, "structure_relaxed_in_r2scan": {"lattice_angstrom": [[4.783, 2.761, 0.0], [-4.783, 2.761, 0.0], [-0.645, 1.279, 39.187]], "species": ["Pd", "Pd", "Pd", "Pd", "Ga", "Pd", "Pd", "Pd", "Ga", "Ga", "Ga", "N", "N", "N", "Ga", "Ga", "Ga", "N", "N", "N", "Ga", "Ga", "Ga", "N", "N", "N", "Ga", "Ga", "Ga", "N", "N", "N", "Ga", "Ga", "Ga", "N", "N", "N", "Ga", "Ga", "Ga", "N", "N", "N", "Ga", "Ga", "Ga", "N", "N", "N", "Ga", "Ga", "Ga", "N", "N", "N", "Ga", "Ga", "Ga", "N", "N", "N", "Ga", "Ga", "Pd", "Pd", "Pd", "Pd", "Ga", "Pd", "Pd", "Pd", "Pd", "Pd", "Pd", "Pd", "Pd", "Pd", "Pd", "Pd", "Pd"], "cartesian_positions_angstrom": [[-2.424, 2.298, -15.431], [0.002, 0.965, -15.435], [-0.007, 3.694, -15.421], [2.416, 2.296, -15.43], [-1.588, 0.933, -13.412], [0.643, 5.158, -13.098], [0.96, 2.405, -13.092], [-1.585, 3.511, -13.101], [1.573, 2.753, -10.724], [-1.593, 2.789, -10.733], [0.021, 5.51, -10.728], [3.19, 3.684, -10.107], [1.594, 0.922, -10.028], [-0.0, 3.683, -10.022], [-1.593, 0.921, -8.127], [0.0, 3.682, -8.081], [1.595, 0.921, -8.084], [1.603, 2.766, -7.458], [-0.007, 0.005, -7.458], [-1.594, 2.753, -7.458], [-1.594, 2.757, -5.506], [-0.003, 0.002, -5.506], [1.598, 2.763, -5.506], [-3.188, 3.682, -4.87], [3.189, 3.682, -4.864], [0.0, 3.682, -4.871], [-3.188, 3.682, -2.917], [3.188, 3.682, -2.917], [0.0, 3.682, -2.917], [-1.594, 2.761, -2.277], [0.0, 0.0, -2.277], [1.594, 2.761, -2.277], [-1.594, 2.761, -0.32], [0.0, 0.0, -0.32], [1.594, 2.761, -0.32], [-3.188, 3.682, 0.32], [3.188, 3.682, 0.32], [0.0, 3.682, 0.32], [-3.188, 3.682, 2.277], [3.188, 3.682, 2.277], [0.0, 3.682, 2.277], [-1.594, 2.761, 2.917], [0.0, 0.0, 2.917], [1.594, 2.761, 2.917], [-1.596, 2.763, 4.872], [-0.003, 0.004, 4.87], [1.594, 2.765, 4.872], [-3.191, 3.684, 5.502], [3.188, 3.684, 5.512], [-0.002, 3.686, 5.501], [-0.003, 3.692, 7.454], [-3.195, 3.686, 7.455], [3.188, 3.686, 7.473], [-1.597, 2.778, 8.086], [1.582, 2.763, 8.085], [-4.779, 2.763, 8.107], [1.61, 2.776, 10.04], [-1.594, 2.75, 10.041], [-0.024, 0.019, 10.075], [-1.606, 0.933, 10.617], [1.594, 0.934, 10.695], [-0.006, 3.683, 10.699], [0.157, 3.588, 12.612], [-3.055, 3.586, 12.609], [-1.975, 1.2, 12.74], [0.964, 2.224, 14.508], [-1.456, 3.557, 14.511], [0.884, 4.998, 14.563], [3.396, 3.534, 15.019], [-3.035, 3.587, 16.88], [1.74, 3.585, 16.905], [-0.63, 2.211, 16.909], [-0.636, 4.934, 16.934], [-2.246, 2.205, 19.183], [0.15, 0.822, 19.194], [0.149, 3.582, 19.215], [2.538, 2.201, 19.189], [0.944, 4.969, 21.472], [3.336, 3.589, 21.459], [-1.453, 3.587, 21.469], [0.95, 2.205, 21.472]]}}, {"contact_face": "(111)", "contact_strains_percent": [1.8, 1.8], "area_angstrom2": 61.6, "formula": "Ga65N56Pd52", "electron_barrier_eV": 1.37, "hole_barrier_eV": 1.79, "interface_energy_J_per_m2": 0.01, "rough_electron_barrier_at_the_opposite_face_eV": 1.52, "k_mesh": [4, 4, 1], "largest_force_eV_per_angstrom": 0.093, "relaxation_settled": true, "thickest_mixed_layer_angstrom": 2.3, "contact_atoms": 52, "contact_atoms_over_3.6_angstrom_from_the_semiconductors": 25, "structure_from_the_learned_potential": {"lattice_angstrom": [[6.377, 5.523, 0.0], [-7.971, 2.761, 0.0], [-1.116, -2.879, 36.288]], "species": ["Pd", "Pd", "Pd", "Pd", "Pd", "Pd", "Pd", "Pd", "Pd", "Ga", "Ga", "Pd", "Pd", "Pd", "Pd", "Pd", "Pd", "Pd", "Ga", "Ga", "Ga", "Ga", "Ga", "Ga", "Ga", "N", "N", "N", "N", "N", "N", "N", "Ga", "Ga", "Ga", "Ga", "Ga", "Ga", "Ga", "N", "N", "N", "N", "N", "N", "N", "Ga", "Ga", "Ga", "Ga", "Ga", "Ga", "Ga", "N", "N", "N", "N", "N", "N", "N", "Ga", "Ga", "Ga", "Ga", "Ga", "Ga", "Ga", "N", "N", "N", "N", "N", "N", "N", "Ga", "Ga", "Ga", "Ga", "Ga", "Ga", "Ga", "N", "N", "N", "N", "N", "N", "N", "Ga", "Ga", "Ga", "Ga", "Ga", "Ga", "Ga", "N", "N", "N", "N", "N", "N", "N", "Ga", "Ga", "Ga", "Ga", "Ga", "Ga", "Ga", "N", "N", "N", "N", "N", "N", "N", "Ga", "Ga", "Ga", "Ga", "Ga", "Ga", "Ga", "N", "N", "N", "N", "N", "N", "N", "Ga", "Ga", "Ga", "Ga", "Ga", "Pd", "Pd", "Pd", "Pd", "Pd", "Pd", "Pd", "Pd", "Pd", "Ga", "Ga", "Pd", "Pd", "Pd", "Pd", "Pd", "Pd", "Pd", "Pd", "Pd", "Pd", "Pd", "Pd", "Pd", "Pd", "Pd", "Pd", "Pd", "Pd", "Pd", "Pd", "Pd", "Pd", "Pd", "Pd", "Pd", "Pd", "Pd"], "cartesian_positions_angstrom": [[1.552, 6.32, -15.329], [-5.336, 3.604, -15.336], [-2.712, 2.676, -15.332], [4.197, 5.385, -15.328], [-1.095, 7.242, -15.322], [-0.581, 4.455, -15.281], [2.064, 3.548, -15.261], [-0.07, 1.677, -15.283], [-3.207, 5.436, -15.213], [-1.812, 1.449, -13.346], [-6.783, 3.254, -13.325], [-0.036, 6.005, -13.083], [-4.331, 2.335, -13.064], [2.638, 5.12, -13.048], [0.413, 3.059, -12.984], [-4.819, 5.116, -12.934], [-2.152, 4.13, -12.929], [-2.552, 7.242, -12.932], [-3.192, 5.509, -10.804], [1.632, 2.754, -10.758], [-1.576, 2.826, -10.732], [0.009, 5.513, -10.699], [3.185, 5.518, -10.693], [-4.774, 2.763, -10.69], [-1.631, 8.233, -10.703], [-1.598, 0.958, -10.099], [-6.404, 3.658, -10.09], [0.034, 3.679, -10.05], [3.205, 3.673, -10.046], [-1.608, 6.412, -10.038], [-3.188, 3.688, -10.036], [1.596, 6.443, -10.031], [-6.384, 3.675, -8.11], [-1.596, 0.931, -8.109], [3.196, 3.671, -8.091], [0.012, 3.677, -8.087], [-1.602, 6.429, -8.083], [-3.186, 3.687, -8.083], [1.594, 6.441, -8.077], [6.369, 5.52, -7.476], [3.196, 5.52, -7.469], [-4.787, 2.763, -7.465], [-1.59, 2.761, -7.464], [1.6, 2.75, -7.465], [-0.001, 5.517, -7.455], [-3.19, 5.518, -7.444], [-4.784, 2.762, -5.507], [-3.188, 5.522, -5.497], [-1.592, 2.76, -5.506], [0.001, 5.521, -5.502], [-0.001, 0.001, -5.514], [1.596, 2.758, -5.508], [3.192, 5.522, -5.509], [-6.379, 3.679, -4.873], [3.186, 3.682, -4.871], [-3.188, 3.678, -4.871], [-1.593, 6.445, -4.871], [-1.593, 0.919, -4.873], [0.002, 3.679, -4.872], [1.596, 6.442, -4.874], [-6.377, 3.682, -2.917], [3.188, 3.682, -2.917], [-3.188, 3.682, -2.917], [-1.594, 6.443, -2.917], [-1.594, 0.92, -2.917], [0.0, 3.682, -2.917], [1.594, 6.443, -2.917], [-4.783, 2.761, -2.277], [-3.188, 5.522, -2.277], [-1.594, 2.761, -2.277], [0.0, 5.522, -2.277], [0.0, 0.0, -2.277], [1.594, 2.761, -2.277], [3.188, 5.522, -2.277], [-4.783, 2.761, -0.32], [-3.188, 5.522, -0.32], [-1.594, 2.761, -0.32], [0.0, 5.522, -0.32], [0.0, 0.0, -0.32], [1.594, 2.761, -0.32], [3.188, 5.522, -0.32], [-6.377, 3.682, 0.32], [3.188, 3.682, 0.32], [-3.188, 3.682, 0.32], [-1.594, 6.443, 0.32], [-1.594, 0.92, 0.32], [0.0, 3.682, 0.32], [1.594, 6.443, 0.32], [-6.377, 3.682, 2.277], [3.188, 3.682, 2.277], [-3.188, 3.682, 2.277], [-1.594, 6.443, 2.277], [-1.594, 0.92, 2.277], [0.0, 3.682, 2.277], [1.594, 6.443, 2.277], [-4.783, 2.761, 2.917], [-3.188, 5.522, 2.917], [-1.594, 2.761, 2.917], [0.0, 5.522, 2.917], [0.0, 0.0, 2.917], [1.594, 2.761, 2.917], [3.188, 5.522, 2.917], [-4.773, 2.767, 4.868], [-3.19, 5.52, 4.87], [-1.594, 2.767, 4.873], [0.004, 5.526, 4.86], [0.001, 0.002, 4.862], [1.592, 2.766, 4.865], [3.182, 5.523, 4.861], [-6.371, 3.682, 5.518], [3.18, 3.686, 5.498], [-3.188, 3.681, 5.518], [-1.587, 6.446, 5.485], [-1.602, 0.913, 5.494], [0.007, 3.692, 5.515], [1.591, 6.45, 5.527], [-1.623, 6.44, 7.426], [-1.617, 0.943, 7.437], [-6.368, 3.677, 7.459], [3.203, 3.658, 7.447], [1.581, 6.448, 7.471], [-0.018, 3.684, 7.473], [-3.141, 3.704, 7.494], [-3.191, 5.534, 8.034], [-1.578, 2.744, 8.059], [-0.005, 0.002, 8.054], [1.599, 2.759, 8.094], [3.16, 5.509, 8.105], [-0.017, 5.546, 8.129], [-4.76, 2.767, 8.14], [6.065, 5.598, 9.967], [3.061, 5.323, 10.02], [1.409, 2.627, 10.013], [-4.552, 2.778, 10.042], [-0.293, 5.679, 10.042], [-3.018, 5.996, 10.15], [-1.095, 2.464, 10.172], [1.531, 6.48, 11.701], [-5.707, 3.865, 11.872], [2.281, 3.84, 11.91], [-1.13, 7.217, 11.957], [4.414, 5.749, 11.974], [-2.996, 3.04, 11.986], [-0.583, 4.465, 12.09], [-0.135, 1.965, 12.442], [-3.266, 5.554, 12.474], [2.57, 5.321, 14.222], [-4.431, 2.507, 14.226], [-0.068, 6.172, 14.261], [-7.041, 3.399, 14.269], [-4.916, 5.252, 14.282], [-1.758, 1.645, 14.312], [-2.76, 7.144, 14.312], [0.502, 3.443, 14.35], [-2.203, 4.338, 14.354], [-0.643, 0.386, 16.54], [-3.314, 1.301, 16.514], [3.602, 4.058, 16.511], [-5.956, 2.21, 16.508], [0.971, 4.993, 16.534], [1.488, 2.193, 16.557], [-1.694, 5.9, 16.535], [-1.156, 3.126, 16.573], [-3.839, 4.04, 16.53], [4.145, 5.594, 18.738], [1.498, 6.538, 18.741], [2.022, 3.753, 18.74], [-1.173, 7.436, 18.744], [-0.628, 4.678, 18.75], [-0.106, 1.896, 18.785], [-3.299, 5.589, 18.734], [-2.77, 2.82, 18.766], [-5.425, 3.725, 18.769]]}, "structure_relaxed_in_r2scan": {"lattice_angstrom": [[6.377, 5.523, 0.0], [-7.971, 2.761, 0.0], [-1.069, -2.874, 36.317]], "species": ["Pd", "Pd", "Pd", "Pd", "Pd", "Pd", "Pd", "Pd", "Pd", "Ga", "Ga", "Pd", "Pd", "Pd", "Pd", "Pd", "Pd", "Pd", "Ga", "Ga", "Ga", "Ga", "Ga", "Ga", "Ga", "N", "N", "N", "N", "N", "N", "N", "Ga", "Ga", "Ga", "Ga", "Ga", "Ga", "Ga", "N", "N", "N", "N", "N", "N", "N", "Ga", "Ga", "Ga", "Ga", "Ga", "Ga", "Ga", "N", "N", "N", "N", "N", "N", "N", "Ga", "Ga", "Ga", "Ga", "Ga", "Ga", "Ga", "N", "N", "N", "N", "N", "N", "N", "Ga", "Ga", "Ga", "Ga", "Ga", "Ga", "Ga", "N", "N", "N", "N", "N", "N", "N", "Ga", "Ga", "Ga", "Ga", "Ga", "Ga", "Ga", "N", "N", "N", "N", "N", "N", "N", "Ga", "Ga", "Ga", "Ga", "Ga", "Ga", "Ga", "N", "N", "N", "N", "N", "N", "N", "Ga", "Ga", "Ga", "Ga", "Ga", "Ga", "Ga", "N", "N", "N", "N", "N", "N", "N", "Ga", "Ga", "Ga", "Ga", "Ga", "Pd", "Pd", "Pd", "Pd", "Pd", "Pd", "Pd", "Pd", "Pd", "Ga", "Ga", "Pd", "Pd", "Pd", "Pd", "Pd", "Pd", "Pd", "Pd", "Pd", "Pd", "Pd", "Pd", "Pd", "Pd", "Pd", "Pd", "Pd", "Pd", "Pd", "Pd", "Pd", "Pd", "Pd", "Pd", "Pd", "Pd", "Pd"], "cartesian_positions_angstrom": [[1.536, 6.323, -15.332], [-5.347, 3.625, -15.357], [-2.729, 2.687, -15.338], [4.189, 5.397, -15.323], [-1.099, 7.254, -15.328], [-0.59, 4.454, -15.272], [2.056, 3.558, -15.262], [-0.081, 1.691, -15.3], [-3.206, 5.446, -15.202], [-1.84, 1.464, -13.361], [-6.811, 3.26, -13.352], [-0.057, 6.001, -13.093], [-4.378, 2.363, -13.092], [2.635, 5.146, -13.055], [0.427, 3.067, -12.997], [-4.816, 5.152, -12.957], [-2.169, 4.111, -12.937], [-2.564, 7.251, -12.932], [-3.187, 5.508, -10.825], [1.634, 2.754, -10.775], [-1.572, 2.823, -10.744], [0.016, 5.517, -10.706], [3.19, 5.511, -10.701], [-4.762, 2.754, -10.7], [-1.624, 8.228, -10.725], [-1.591, 0.954, -10.093], [-6.393, 3.658, -10.094], [0.036, 3.681, -10.044], [3.21, 3.669, -10.04], [-1.601, 6.406, -10.032], [-3.185, 3.689, -10.032], [1.603, 6.439, -10.023], [-6.38, 3.674, -8.124], [-1.592, 0.93, -8.12], [3.199, 3.67, -8.097], [0.014, 3.677, -8.093], [-1.6, 6.43, -8.09], [-3.182, 3.688, -8.09], [1.598, 6.44, -8.081], [6.373, 5.522, -7.472], [3.2, 5.519, -7.462], [-4.784, 2.764, -7.46], [-1.587, 2.761, -7.458], [1.602, 2.748, -7.46], [0.003, 5.517, -7.449], [-3.187, 5.518, -7.438], [-4.784, 2.762, -5.509], [-3.187, 5.521, -5.497], [-1.592, 2.758, -5.508], [0.002, 5.52, -5.502], [0.0, 0.0, -5.516], [1.597, 2.756, -5.51], [3.194, 5.521, -5.51], [-6.378, 3.679, -4.868], [3.188, 3.681, -4.867], [-3.187, 3.678, -4.867], [-1.592, 6.445, -4.867], [-1.591, 0.919, -4.868], [0.002, 3.678, -4.868], [1.598, 6.442, -4.87], [-6.377, 3.682, -2.917], [3.188, 3.682, -2.917], [-3.188, 3.682, -2.917], [-1.594, 6.443, -2.917], [-1.594, 0.92, -2.917], [0.0, 3.682, -2.917], [1.594, 6.443, -2.917], [-4.783, 2.761, -2.277], [-3.188, 5.522, -2.277], [-1.594, 2.761, -2.277], [0.0, 5.522, -2.277], [0.0, 0.0, -2.277], [1.594, 2.761, -2.277], [3.188, 5.522, -2.277], [-4.783, 2.761, -0.32], [-3.188, 5.522, -0.32], [-1.594, 2.761, -0.32], [0.0, 5.522, -0.32], [0.0, 0.0, -0.32], [1.594, 2.761, -0.32], [3.188, 5.522, -0.32], [-6.377, 3.682, 0.32], [3.188, 3.682, 0.32], [-3.188, 3.682, 0.32], [-1.594, 6.443, 0.32], [-1.594, 0.92, 0.32], [0.0, 3.682, 0.32], [1.594, 6.443, 0.32], [-6.377, 3.682, 2.277], [3.188, 3.682, 2.277], [-3.188, 3.682, 2.277], [-1.594, 6.443, 2.277], [-1.594, 0.92, 2.277], [0.0, 3.682, 2.277], [1.594, 6.443, 2.277], [-4.783, 2.761, 2.917], [-3.188, 5.522, 2.917], [-1.594, 2.761, 2.917], [0.0, 5.522, 2.917], [0.0, 0.0, 2.917], [1.594, 2.761, 2.917], [3.188, 5.522, 2.917], [-4.772, 2.766, 4.874], [-3.188, 5.519, 4.874], [-1.592, 2.766, 4.879], [0.006, 5.525, 4.866], [0.003, 0.001, 4.867], [1.594, 2.763, 4.871], [3.183, 5.522, 4.867], [-6.369, 3.68, 5.517], [3.183, 3.685, 5.493], [-3.186, 3.681, 5.512], [-1.584, 6.447, 5.482], [-1.599, 0.911, 5.489], [0.011, 3.692, 5.509], [1.593, 6.45, 5.527], [-1.619, 6.443, 7.431], [-1.612, 0.943, 7.441], [-6.364, 3.676, 7.467], [3.208, 3.657, 7.447], [1.584, 6.448, 7.48], [-0.014, 3.68, 7.476], [-3.134, 3.707, 7.496], [-3.185, 5.54, 8.028], [-1.572, 2.745, 8.041], [-0.002, 0.006, 8.062], [1.605, 2.757, 8.091], [3.164, 5.508, 8.102], [-0.017, 5.543, 8.127], [-4.749, 2.77, 8.14], [6.056, 5.603, 9.98], [3.068, 5.295, 10.016], [1.435, 2.603, 10.013], [-4.514, 2.78, 10.047], [-0.324, 5.65, 10.042], [-3.005, 5.992, 10.158], [-1.079, 2.492, 10.172], [1.529, 6.474, 11.662], [-5.691, 3.853, 11.865], [2.265, 3.844, 11.898], [-1.127, 7.216, 11.954], [4.404, 5.758, 11.958], [-2.987, 3.031, 11.996], [-0.581, 4.484, 12.112], [-0.126, 1.963, 12.417], [-3.292, 5.554, 12.474], [2.533, 5.316, 14.211], [-4.465, 2.5, 14.219], [-0.104, 6.164, 14.262], [-7.068, 3.393, 14.268], [-4.954, 5.262, 14.276], [-1.773, 1.634, 14.31], [-2.797, 7.145, 14.299], [0.443, 3.425, 14.362], [-2.252, 4.333, 14.347], [-0.656, 0.385, 16.538], [-3.331, 1.308, 16.513], [3.592, 4.061, 16.509], [-5.973, 2.206, 16.508], [0.956, 4.99, 16.525], [1.474, 2.187, 16.559], [-1.711, 5.896, 16.529], [-1.174, 3.137, 16.574], [-3.854, 4.043, 16.535], [4.162, 5.603, 18.752], [1.519, 6.545, 18.755], [2.04, 3.762, 18.752], [-1.162, 7.446, 18.751], [-0.608, 4.687, 18.76], [-0.089, 1.9, 18.796], [-3.285, 5.598, 18.75], [-2.748, 2.829, 18.79], [-5.41, 3.737, 18.796]]}}], "notes_on_the_results": {"known_limit": "This design's search didn't favour stoichiometric faces.", "notes": ["the chemical potentials given are in the middle of the range that the two crystals allow; the search could add or remove atoms at those, as if from a reservoir, and the interface energy includes what that gained; had the two crystals been their only source, with pure elements left over, the same cells would give about 0.6 J/m², or less if those elements reacted in turn", "in all of its cells the two crystals have mixed, so the interface isn't abrupt: the barrier there is that of the mixed layer found, and not of the contact's own crystal and face, and the interface energy includes the heat of that reaction, as far as this thin cell and short search let it go"]}, "run_times": ["structure search with the learned potential PET-MAD, 5 runs (81 to 190 atoms): 362 to 607 s each on 16 vCPUs (AMD EPYC, Intel Xeon).", "r²SCAN relaxation in our DFT code, 2 runs (81 to 173 atoms): 118 to 156 s each on 16 vCPUs (AMD EPYC).", "r²SCAN single point in our DFT code (81 atoms): 180 s on 16 vCPUs (AMD EPYC).", "r²SCAN single point in our DFT code (173 atoms): 535 s on 16 vCPUs (Intel Xeon)."]}